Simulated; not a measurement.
{"material": "P-6m2 MoC(10-10) on Fm-3m Ir(110)", "family": "joints between two conductors", "design": {"substrate": "Ir", "film": "MoC", "fit": 1}, "method": "One abrupt interface between two stoichiometric slabs in vacuum, at 0 K, with the film strained to the substrate. Indices are on the axes of each space group's standard setting. Each crystal was relaxed beforehand in r²SCAN+rVV10 in VASP. The learned potential PET-MAD ranked its faces and endings, and with D3 chose the arrangement, and but for magnetic metals and some other magnets set the film's thinning and inner displacements and each slab's far face, which DFT holds as they are. r²SCAN+rVV10 in our DFT code (PAW, 480 eV, dipole correction) relaxed up to 6 Å on each side of the interface, and the same atoms of each slab alone, for up to three pairs of endings. The values are those of the pair with the highest work of separation less the cost of its two cuts, which is the potential's less what the bare slabs gain in DFT.", "check_against_measurements": {"summary": "The works were compared with published values for 30 pairs. The 6 pairs of solid elements, whose values rest on estimated surface energies, were 0.27 J/m² off (root mean square), but the 24 of a metal on a carbide, nitride or boride, mostly measured as liquid drops and then raised by 28% (the median by which the solid metals' calculated surface energies exceed their liquids' measured surface tensions), were 1.3 J/m² too high on average, and their differences hardly beat predicting none (1.15 against 1.26 J/m²). The work functions of 41 faces, nearly all of elements, were 0.31 eV off, and 0.11 eV too low on average. Works between other compounds, and the distance, are unchecked. About a fifth of the library was added after this comparison: most of its magnets, ordered alloys and semimetals, every crystal of over 24 atoms, and those with Pr, Nd or a noble gas.", "properties": {"work of separation": {"bar": "missed, with an error in a change of 1.18 J/m², against a bar of 0.45 and 1.44 for predicting no change", "least_change_taken_as_resolved": "1.45 J/m²"}, "contact potential": {"bar": "missed, with an error in a change of 0.41 eV, against a bar of 0.30 and 0.82 for predicting no change", "least_change_taken_as_resolved": "0.45 eV"}}}, "warnings": ["Nothing tests how far the two crystals would react in time, or whether this interface could be grown. Other faces, endings or oxygen contents can give very different values."], "substrate": {"formula": "Ir", "space_group": "Fm-3m", "lattice_lengths_A": [3.833, 3.833, 3.833], "face": "(110)", "cells_in_the_ending": 1, "outer_planes_before_relaxing": "Ir, Ir at 1.4 Å, Ir at 2.7 Å", "bare_work_function_eV": 5.1}, "film": {"formula": "MoC", "space_group": "P-6m2", "lattice_lengths_A": [2.909, 2.909, 2.82], "face": "(10-10)", "cells_in_the_ending": 1, "outer_planes_before_relaxing": "C, Mo at 0.8 Å, C at 2.5 Å", "on_the_relaxed_bare_face": "each element's outermost atom lies at a depth of 0.0 Å for C and 0.7 Å for Mo", "note": "The lattice lengths are the unstrained crystal's, and the bare levels the strained film's.", "bare_work_function_eV": 5.58}, "fit": "4 cells of MoC(10-10) on 3 of Ir(110), with [0001] along [1-10], in 31.2 Å² and 67 atoms; the film is strained by −1.2% and −3.9% in the plane and +1.4% along its normal", "values": {"work_of_separation_J_per_m2": 5.64, "shortest_distance_across_A": 1.93, "contact_potential_eV": 0.49}, "standard_errors": {}, "definitions": {"work_of_separation_J_per_m2": "The energy to part the interface into two relaxed slabs, with the film still strained.", "shortest_distance_across_A": "The shortest distance between an atom of the substrate and one of the film.", "contact_potential_eV": "The film's work function less the substrate's, on the bare faces that join."}, "search": ["the learned potential PET-MAD, with D3's dispersion, relaxed 32 placings, and has a work of separation of 5.41 J/m² for this one", "MoC ends, before relaxing and in one cell of its face, in C, Mo at 0.8 Å, C at 2.5 Å"], "other_endings": [], "bonding": "shortest distance across 1.93 Å (C–Ir, the film's atom first); contacts within 1.17 times their covalent radii and 0.7 Å of both atoms' shortest: C–Ir 16.0 per nm² at 1.93–2.29 Å", "structure": {"cell_A": [[2.71, 0.0, 0.0], [0.0, 11.498, 0.0], [0.0, 0.0, 38.4]], "symbols": "Ir Ir Ir Ir Ir Ir Ir Ir Ir Ir Ir Ir Ir Ir Ir Ir Ir Ir Ir Ir Ir Ir Ir Ir Ir Ir Ir Mo C Mo C Mo C Mo C Mo C Mo C Mo C Mo C Mo C Mo C Mo C Mo C Mo C Mo C Mo C Mo C Mo C Mo C Mo C Mo C", "substrate_atoms": 27, "positions_from_the_learned_potential_A": [[0.0, 11.5, 7.53], [1.36, 1.92, 8.73], [0.0, 11.5, 10.13], [1.36, 1.92, 11.51], [0.0, 0.0, 12.83], [1.35, 1.92, 14.19], [2.71, 0.03, 15.59], [1.36, 1.91, 16.95], [2.71, 11.34, 18.31], [0.0, 3.83, 7.53], [1.36, 5.75, 8.73], [0.0, 3.83, 10.13], [1.36, 5.75, 11.51], [0.0, 3.83, 12.83], [1.35, 5.74, 14.19], [0.0, 3.83, 15.53], [1.35, 5.75, 16.95], [2.71, 3.84, 18.22], [0.0, 7.66, 7.53], [1.36, 9.58, 8.73], [0.0, 7.66, 10.13], [1.36, 9.58, 11.51], [0.0, 7.67, 12.83], [1.35, 9.58, 14.18], [2.71, 7.64, 15.59], [1.35, 9.58, 16.82], [2.71, 7.82, 18.31], [1.35, 8.14, 30.87], [2.7, 9.57, 30.11], [1.35, 9.58, 28.4], [2.7, 11.01, 27.54], [1.35, 8.14, 25.85], [2.71, 9.58, 24.99], [1.35, 9.57, 23.29], [2.71, 10.99, 22.45], [1.35, 10.97, 20.74], [2.71, 9.57, 19.73], [1.35, 5.26, 30.87], [2.7, 6.7, 30.11], [1.35, 6.7, 28.4], [2.7, 8.14, 27.54], [1.35, 5.26, 25.85], [2.71, 6.7, 24.99], [1.35, 6.72, 23.29], [2.71, 8.16, 22.45], [1.35, 8.17, 20.74], [2.71, 6.75, 20.01], [1.35, 2.39, 30.87], [2.7, 3.82, 30.11], [1.35, 3.83, 28.4], [2.7, 5.26, 27.54], [1.35, 2.39, 25.85], [2.71, 3.83, 24.99], [1.35, 3.83, 23.29], [2.71, 5.29, 22.46], [1.35, 5.29, 20.76], [2.71, 3.82, 20.15], [1.35, 11.01, 30.87], [2.7, 0.95, 30.11], [1.35, 0.95, 28.4], [2.7, 2.39, 27.54], [1.35, 11.01, 25.85], [2.71, 0.95, 24.99], [1.35, 0.93, 23.29], [2.71, 2.36, 22.46], [1.35, 2.36, 20.76], [2.71, 0.9, 20.02]], "relaxed_positions_A": [[0.0, 11.5, 7.53], [1.36, 1.92, 8.73], [0.0, 11.5, 10.13], [1.36, 1.92, 11.51], [0.0, 0.0, 12.83], [1.35, 1.92, 14.2], [2.71, 0.02, 15.57], [1.35, 1.9, 16.94], [2.71, 11.34, 18.28], [0.0, 3.83, 7.53], [1.36, 5.75, 8.73], [0.0, 3.83, 10.13], [1.36, 5.75, 11.51], [0.0, 3.83, 12.83], [1.35, 5.74, 14.2], [-0.0, 3.83, 15.54], [1.35, 5.76, 16.94], [2.71, 3.83, 18.21], [0.0, 7.66, 7.53], [1.36, 9.58, 8.73], [0.0, 7.66, 10.13], [1.36, 9.58, 11.51], [0.0, 7.67, 12.83], [1.35, 9.58, 14.18], [2.71, 7.64, 15.57], [1.35, 9.58, 16.81], [2.71, 7.82, 18.28], [1.35, 8.13, 30.85], [2.71, 9.57, 30.09], [1.35, 9.57, 28.38], [2.71, 11.01, 27.52], [1.35, 8.14, 25.83], [2.71, 9.57, 24.97], [1.35, 9.57, 23.28], [2.71, 11.0, 22.43], [1.35, 10.98, 20.74], [2.71, 9.57, 19.74], [1.35, 5.26, 30.85], [2.71, 6.69, 30.09], [1.35, 6.7, 28.38], [2.71, 8.14, 27.52], [1.35, 5.26, 25.83], [2.71, 6.7, 24.97], [1.35, 6.71, 23.29], [2.71, 8.15, 22.44], [1.35, 8.17, 20.74], [2.71, 6.75, 19.99], [1.35, 2.38, 30.85], [2.71, 3.82, 30.09], [1.35, 3.82, 28.38], [2.71, 5.26, 27.52], [1.35, 2.39, 25.83], [2.71, 3.82, 24.97], [1.35, 3.82, 23.28], [2.71, 5.28, 22.43], [1.35, 5.28, 20.76], [2.71, 3.82, 20.15], [1.35, 11.01, 30.85], [2.71, 0.95, 30.09], [1.35, 0.95, 28.38], [2.71, 2.39, 27.52], [1.35, 11.01, 25.83], [2.71, 0.95, 24.97], [1.35, 0.94, 23.29], [2.71, 2.37, 22.43], [1.35, 2.37, 20.76], [2.71, 0.9, 19.99]], "largest_force_eV_per_A": 0.013}, "run_times": ["structure search with the learned potential PET-MAD and D3 (67 atoms): 117 s on 16 vCPUs (AMD EPYC).", "r²SCAN+rVV10 relaxation of a slab in our DFT code, 3 runs (27 to 67 atoms): 46 to 130 s each on 16 vCPUs (AMD EPYC).", "r²SCAN+rVV10 single point of a slab in our DFT code, 3 runs (27 to 67 atoms): 28 to 165 s each on 16 vCPUs (AMD EPYC, Intel Xeon)."]}